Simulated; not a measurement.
{"material": "amorphous SiO₂/largely crystalline HfO₂ with an oxide layer of 50% Ag and 50% Ba", "family": "dipole layers between amorphous silica and largely crystalline hafnia", "design": {"dopant": "Ag", "codopant": "Ba", "share": 50}, "added_cations_1e14_per_cm2": {"Ag": 3.63, "Ba": 3.63}, "method": "Learned potentials made this structure. NEP89 quenched the two films, and PET-MAD relaxed them, and then, with every mass set to 25 u, melted the middle of the stack at 5000 K, held it at 3200 K for 4.5 ps, cooled it to 1400 K in 9 ps and then to 100 K, and relaxed it. r²SCAN at 500 eV (PAW, Γ point, dipole correction) then relaxed it for up to 12 steps, towards 0.12 eV/Å. Atoms tagged 0 stayed where the potentials put them, and those tagged 2 moved as one body. The undoped stacks' and crystalline oxides' values were calculated beforehand in the DFT code, with the same PAW files. A threshold shift is the vacuum step of a blank, which is the same stack with a layer of HfO₂, less this stack's.", "check_against_measurements": "This method missed its check: for six elements, differences between mean shifts were 0.32 V off, where 0.25 was allowed and predicting no change gives 0.44. That supports a large change's direction, and not its size. The other quantities are unchecked. No measured shift was compared for Ag. No measured shift was compared for Ba.", "limits": "There is no silicon channel, gate metal or fixed charge, and the layer was put at the interface by hand. The potentials have no explicit long-range electrostatics. PET-MAD's energies favour large dipoles more than r²SCAN's do, so it probably exaggerates differences between layers. The slab's free faces can set its gap. The melt's height is fixed by an assumed volume for each oxide, which the added thickness mostly repeats.", "note": "This is one small glass. Its step scatters from glass to glass by 0.6 to 1.2 V, depending on the layer, so only the mean of many is a prediction. A state's shares are as the DFT code divides it among the atoms, and another division would give other shares.", "zero_of_the_shifts": "The blank only adds HfO₂ to HfO₂, which should shift nothing, yet its vacuum step lies 0.26 ± 0.05 V from that of the stack with no layer, for an unknown cause. So the zero of these shifts is unsure by about that much, and those from the blank were mostly more negative than the measured ones.", "threshold_shift_of_all_cells_V": {"mean": -1.157, "standard_error": 0.089, "cells": 121, "mean_from_the_stack_with_no_layer": -0.899}, "r2SCAN": {"vacuum_step_hafnia_less_silica_eV": 1.35, "slab_gap_eV": 1.709, "highest_filled_state_shares": {"Si": 0.01, "O": 0.46, "Hf": 0.02, "Ba": 0.01, "Ag": 0.5}, "lowest_empty_state_shares": {"Si": 0.19, "O": 0.52, "Hf": 0.0, "Ba": 0.01, "Ag": 0.28}, "threshold_shift_V": -3.044, "largest_force_left_eV_per_angstrom": 0.112, "dopants": {"Ag": {"effective_coordination_number": 2.48, "oxygen_bond_angstrom": 2.143, "share_of_its_oxygens_on_Si": 0.75, "share_of_its_oxygens_on_Hf": 0.38}, "Ba": {"effective_coordination_number": 4.67, "oxygen_bond_angstrom": 2.643, "share_of_its_oxygens_on_Si": 0.38, "share_of_its_oxygens_on_Hf": 0.75}}, "Si_O_Si_bridges": 42, "oxygens_on_one_Si": 10, "O_O_bonds": 0}, "structure_from_the_learned_potentials": {"cell_angstrom": [10.5, 10.5, 29.0], "elements": "Si O O O O O Si O O O O O Si Si O Si O O O Si O O O Si O Si Si Si O O Si Si O Si Si Si O O O Si Si O Si O O Si O O O O O Si O Si O O O O Si O Si O Si O O O O O O O O O O O O O O O Hf Hf O O O O O Hf Hf Hf Hf O O O O O O O Hf O Hf Hf O Hf O Hf Hf O O O O O Hf O O O O O O Hf O O O Hf O O Hf Hf O Hf O O Hf O Hf Hf O Hf O O O O O O Hf Hf O Ba Ag O O Ba O Ag Ba Ag Ba Ag O O", "tags": "11011111001111111000010010000111011000100000100000101010101000101110011111122212122121211121221121222221222111211212211212111112221221221112221111111111111111", "positions_angstrom": [[0.28, 1.78, 11.539], [1.333, 5.207, 12.87], [5.498, 1.942, 7.67], [5.75, 6.121, 10.72], [10.289, 0.95, 14.734], [3.756, 7.833, 9.777], [2.557, 6.854, 9.29], [4.424, 1.602, 12.31], [8.62, 5.064, 6.571], [3.021, 6.167, 7.877], [3.748, 1.673, 9.785], [9.955, 0.516, 12.12], [5.247, 7.699, 10.378], [6.779, 10.234, 16.434], [3.996, 5.755, 12.745], [7.65, 5.086, 14.402], [7.004, 3.633, 14.167], [2.45, 4.68, 5.668], [6.457, 4.384, 7.9], [3.416, 8.642, 6.132], [3.221, 0.674, 7.31], [8.332, 5.821, 9.093], [1.993, 8.897, 6.928], [6.089, 3.212, 6.848], [10.421, 3.104, 12.42], [8.752, 9.887, 7.193], [2.376, 6.126, 6.362], [6.188, 8.374, 7.683], [5.011, 3.895, 5.845], [7.722, 3.607, 10.737], [2.694, 5.138, 11.925], [10.181, 10.378, 13.593], [9.232, 0.253, 5.893], [8.504, 4.843, 10.323], [10.291, 4.718, 12.577], [0.744, 7.982, 7.454], [3.233, 3.182, 7.663], [9.786, 8.64, 7.365], [1.143, 7.607, 8.997], [7.53, 5.58, 7.687], [8.826, 3.444, 6.472], [0.48, 1.343, 7.511], [0.002, 1.269, 5.951], [3.533, 9.895, 5.101], [2.327, 5.889, 10.555], [3.462, 3.5, 6.064], [7.404, 2.807, 6.0], [4.726, 8.61, 7.065], [8.807, 0.345, 8.512], [3.287, 2.171, 5.157], [5.278, 8.022, 12.01], [3.953, 1.818, 8.212], [1.841, 1.386, 11.635], [2.821, 0.724, 5.704], [3.04, 3.647, 11.477], [9.991, 2.781, 5.544], [5.641, 9.794, 15.384], [9.069, 2.975, 8.014], [5.473, 6.389, 12.343], [6.768, 6.92, 7.264], [9.789, 1.638, 8.571], [0.836, 6.633, 6.524], [3.295, 2.05, 11.305], [7.237, 9.408, 7.019], [10.249, 8.85, 13.681], [10.355, 2.015, 10.016], [9.758, 5.36, 11.172], [3.229, 7.18, 5.451], [1.272, 0.677, 5.19], [9.254, 5.122, 13.76], [7.722, 5.576, 15.908], [6.196, 8.462, 9.321], [1.033, 5.314, 20.005], [8.961, 5.303, 20.138], [1.0, 1.839, 19.983], [10.106, 5.326, 23.85], [2.049, 5.332, 23.889], [7.618, 3.584, 22.081], [2.477, 1.794, 18.505], [0.901, 0.077, 23.469], [6.226, 10.083, 17.986], [10.144, 3.576, 21.892], [2.051, 8.826, 23.889], [6.506, 7.054, 18.14], [4.851, 5.338, 23.83], [10.374, 0.091, 19.761], [3.482, 8.831, 22.354], [10.406, 3.604, 19.755], [2.537, 5.343, 18.397], [3.738, 8.827, 20.209], [4.853, 1.837, 23.832], [9.01, 8.766, 20.246], [10.143, 7.078, 21.893], [4.892, 7.083, 21.872], [1.284, 3.596, 18.189], [6.279, 1.731, 19.72], [8.734, 5.334, 22.377], [1.243, 7.026, 18.167], [8.734, 1.834, 22.376], [0.902, 7.079, 23.471], [7.62, 7.086, 22.081], [6.142, 0.086, 23.464], [4.851, 8.835, 23.828], [2.422, 8.851, 18.439], [0.903, 3.578, 23.471], [2.363, 0.078, 22.071], [4.891, 3.581, 21.876], [1.177, 0.091, 18.166], [0.991, 8.819, 19.946], [3.793, 5.332, 20.185], [6.144, 3.585, 23.464], [9.082, 3.586, 18.11], [6.297, 8.793, 20.074], [7.291, 5.336, 23.894], [3.773, 1.796, 20.232], [2.366, 3.581, 22.074], [10.107, 8.834, 23.848], [7.756, 8.724, 18.606], [6.326, 5.314, 19.94], [2.053, 1.827, 23.888], [2.664, 2.033, 16.406], [6.144, 7.086, 23.461], [3.836, 3.517, 18.336], [6.533, 3.658, 18.064], [5.154, 7.059, 19.779], [7.719, 5.358, 18.414], [9.059, 7.067, 18.227], [3.483, 1.83, 22.357], [7.294, 1.837, 23.899], [7.616, 0.087, 22.082], [5.183, 3.565, 19.771], [7.291, 8.837, 23.894], [3.482, 5.333, 22.356], [5.073, 10.495, 19.75], [2.363, 7.081, 22.069], [8.734, 8.836, 22.375], [8.828, 0.12, 18.45], [2.84, 5.199, 16.404], [3.693, 0.075, 18.303], [4.89, 0.084, 21.875], [10.111, 1.828, 23.845], [10.142, 0.074, 21.89], [10.433, 7.034, 19.778], [7.827, 1.952, 18.437], [8.973, 1.957, 20.212], [4.872, 3.234, 16.01], [6.305, 2.7, 12.107], [7.955, 9.112, 16.463], [7.196, 1.327, 16.454], [10.336, 7.819, 16.017], [3.804, 7.132, 18.284], [4.938, 0.382, 13.85], [4.567, 7.342, 15.902], [2.634, 0.077, 15.69], [0.822, 3.502, 15.781], [8.387, 2.013, 14.547], [6.624, 6.07, 13.419], [2.412, 8.616, 16.373]]}, "structure_after_r2SCAN": {"cell_angstrom": [10.5, 10.5, 29.0], "elements": "Si O O O O O Si O O O O O Si Si O Si O O O Si O O O Si O Si Si Si O O Si Si O Si Si Si O O O Si Si O Si O O Si O O O O O Si O Si O O O O Si O Si O Si O O O O O O O O O O O O O O O Hf Hf O O O O O Hf Hf Hf Hf O O O O O O O Hf O Hf Hf O Hf O Hf Hf O O O O O Hf O O O O O O Hf O O O Hf O O Hf Hf O Hf O O Hf O Hf Hf O Hf O O O O O O Hf Hf O Ba Ag O O Ba O Ag Ba Ag Ba Ag O O", "tags": "11011111001111111000010010000111011000100000100000101010101000101110011111122212122121211121221121222221222111211212211212111112221221221112221111111111111111", "positions_angstrom": [[0.311, 1.542, 11.512], [1.347, 5.019, 12.779], [5.498, 1.942, 7.67], [5.636, 6.038, 10.56], [10.179, 0.531, 14.572], [3.69, 7.825, 9.809], [2.534, 6.803, 9.309], [4.427, 1.33, 12.306], [8.62, 5.064, 6.571], [3.021, 6.167, 7.877], [3.796, 1.604, 9.769], [10.032, 0.207, 11.966], [5.204, 7.644, 10.349], [6.846, 9.478, 16.17], [4.0, 5.66, 12.654], [7.627, 4.695, 14.16], [7.035, 3.259, 13.768], [2.45, 4.68, 5.668], [6.457, 4.384, 7.9], [3.416, 8.642, 6.132], [3.221, 0.674, 7.31], [8.342, 5.762, 9.092], [1.993, 8.897, 6.928], [6.089, 3.212, 6.848], [10.482, 2.832, 12.45], [8.752, 9.887, 7.193], [2.376, 6.126, 6.362], [6.188, 8.374, 7.683], [5.011, 3.895, 5.845], [7.653, 3.486, 10.595], [2.721, 4.986, 11.871], [10.178, 9.973, 13.426], [9.232, 0.253, 5.893], [8.538, 4.662, 10.229], [10.335, 4.453, 12.494], [0.744, 7.982, 7.454], [3.233, 3.182, 7.663], [9.786, 8.64, 7.365], [1.129, 7.568, 8.989], [7.53, 5.58, 7.687], [8.826, 3.444, 6.472], [0.48, 1.343, 7.511], [0.002, 1.269, 5.951], [3.533, 9.895, 5.101], [2.355, 5.713, 10.472], [3.462, 3.5, 6.064], [7.404, 2.807, 6.0], [4.726, 8.61, 7.065], [8.807, 0.345, 8.512], [3.287, 2.171, 5.157], [5.347, 7.895, 11.973], [3.953, 1.818, 8.212], [1.88, 1.2, 11.54], [2.821, 0.724, 5.704], [3.113, 3.478, 11.512], [9.991, 2.781, 5.544], [5.812, 9.071, 15.002], [9.069, 2.975, 8.014], [5.489, 6.234, 12.218], [6.768, 6.92, 7.264], [9.789, 1.638, 8.571], [0.836, 6.633, 6.524], [3.337, 1.88, 11.317], [7.237, 9.408, 7.019], [10.263, 8.445, 13.439], [10.358, 1.961, 10.017], [9.87, 5.013, 11.025], [3.229, 7.18, 5.451], [1.272, 0.677, 5.19], [9.246, 4.881, 13.598], [7.589, 5.03, 15.694], [6.145, 8.452, 9.309], [1.093, 4.569, 19.775], [9.024, 4.556, 19.917], [1.05, 1.082, 19.751], [10.163, 4.564, 23.62], [2.106, 4.57, 23.66], [7.674, 2.822, 21.852], [2.518, 1.043, 18.288], [0.958, -0.685, 23.24], [6.208, 9.253, 17.676], [10.2, 2.814, 21.663], [2.107, 8.064, 23.66], [6.535, 6.3, 17.945], [4.907, 4.576, 23.602], [10.406, -0.665, 19.531], [3.538, 8.069, 22.125], [10.462, 2.858, 19.536], [2.591, 4.598, 18.194], [3.787, 8.071, 19.967], [4.909, 1.076, 23.603], [9.061, 8.009, 19.999], [10.2, 6.316, 21.664], [4.948, 6.321, 21.643], [1.337, 2.851, 17.968], [6.317, 0.957, 19.442], [8.791, 4.572, 22.148], [1.278, 6.272, 17.923], [8.79, 1.072, 22.147], [0.958, 6.317, 23.242], [7.676, 6.324, 21.852], [6.199, -0.676, 23.235], [4.907, 8.073, 23.599], [2.458, 8.093, 18.23], [0.959, 2.816, 23.242], [2.42, -0.684, 21.842], [4.948, 2.819, 21.647], [1.195, -0.669, 17.926], [1.041, 8.066, 19.72], [3.848, 4.569, 19.94], [6.2, 2.823, 23.235], [9.134, 2.862, 17.872], [6.35, 8.063, 19.841], [7.347, 4.574, 23.664], [3.823, 1.041, 19.99], [2.422, 2.819, 21.845], [10.163, 8.072, 23.619], [7.796, 7.97, 18.368], [6.376, 4.559, 19.749], [2.109, 1.065, 23.66], [2.71, 1.309, 16.148], [6.2, 6.324, 23.232], [3.881, 2.757, 18.111], [6.579, 2.928, 17.842], [5.201, 6.316, 19.571], [7.755, 4.619, 18.241], [9.098, 6.318, 17.987], [3.539, 1.069, 22.128], [7.35, 1.075, 23.67], [7.672, -0.675, 21.853], [5.23, 2.806, 19.551], [7.347, 8.075, 23.666], [3.538, 4.571, 22.127], [5.114, 9.735, 19.51], [2.419, 6.319, 21.84], [8.79, 8.075, 22.146], [8.84, -0.626, 18.234], [2.942, 4.455, 16.179], [3.718, -0.678, 18.065], [4.947, -0.678, 21.646], [10.167, 1.066, 23.616], [10.198, -0.688, 21.661], [10.473, 6.283, 19.549], [7.889, 1.225, 18.213], [9.024, 1.219, 19.968], [4.898, 2.586, 15.803], [6.371, 2.233, 11.832], [8.037, 8.371, 16.227], [7.245, 0.577, 16.24], [10.398, 7.191, 15.771], [3.836, 6.382, 18.077], [4.975, -0.159, 13.659], [4.678, 6.668, 15.759], [2.665, -0.657, 15.472], [0.881, 2.81, 15.576], [8.187, 1.55, 14.42], [6.666, 5.761, 13.187], [2.458, 7.878, 16.132]]}, "run_times": ["melt and quench of 2 cells with the learned potential PET-MAD, 64 runs (158 atoms): 1,926 to 5,491 s each on 4 vCPUs (AMD EPYC, Intel Xeon).", "r²SCAN relaxation, 122 runs (158 atoms): 113 to 1,238 s each on 16 vCPUs (AMD EPYC, Intel Xeon).", "HSE06 single point, 3 runs (158 atoms): 436 to 869 s each on 16 vCPUs (AMD EPYC, Intel Xeon)."]}